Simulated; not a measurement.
{"material": "amorphous Ta₁O₂.₁₄N₀.₂₄ on GaN", "family": "amorphous insulators on GaN and silicon carbide", "design": {"channel": "GaN", "host": "Ta", "guest": null, "share": 0.5, "nitrogen": 0.1}, "what": "one periodic stack of amorphous Ta₁O₂.₁₄N₀.₂₄ and GaN(0001), with two interfaces", "formula": "Ga120Ta30H18N128O72", "method": "Quenched from the melt with the learned potential PET-MAD, and partly relaxed in r²SCAN with the channel's inner planes held. The barriers use this stack's line-up, HSE06 edges for the channel, and dielectric-dependent PBE0 edges for the vibrating glass. The channel is two mirrored halves, whose backs are capped with hydrogen and face each other across a gap.", "check_against_measurements": {"summary": "Barriers for holes were compared with 18 photoemission values from three groups, mostly of simple oxides on GaN. A change of insulator within one group's values was 0.63 eV off, against 1.03 eV for predicting no change, but among the metal oxides alone it was hardly better than predicting no change. Barriers for electrons failed the same check (1.6 eV off, no better than no change), and oxynitrides, the interface's own dipole and the other properties are unchecked.", "properties": {"barrier for holes": {"bar": "missed, with an error in a change of 0.63 eV, where 0.5 was allowed and predicting no change gives 1.03", "least_change_taken_as_resolved": "0.65 eV"}}, "failed": {"barrier for electrons": "an error in a change of 1.63 eV, against a bar of 0.50 and 1.60 for predicting no change"}}, "known_limit": "Against 12 measured cases on GaN and SiC, ten of this method's conduction edges were within about 0.8 eV, as often high as low. MgO's was about 3 eV too low, and that of an oxide of Al and Ti 1.5 eV too high. So a change in the barrier for electrons between insulators was no better than predicting none.", "caveats": ["By our own rule, a cell is partly crystallised if its cations' strongest Bragg peak is over half a perfect crystal's. Glassy ones have 0.15 to 0.4 of it, and some lie between.", "The hybrid's gaps of these glasses can miss those of real films by about 2 eV either way. Silica's is 9.9 eV against a measured 8.9 (Afanas'ev and Stesmans, 2000), and MgO's barriers on GaN are 2.3 eV for holes and 0.1 for electrons, against a measured 1.2 and 2.8 (Supardan and colleagues, 2019)."], "against_photoemission": "This very pair wasn't compared. In the check's Ta₂O₅ on GaN, the insulator's conduction edge over the channel's valence edge is 0.78 eV above one group's measured value, and the barrier for holes is 0.44 eV above one group's measured value. Nitrogen moves the valence edge, and this design may miss by another amount.", "quench_ps": 13.8, "partly_crystallised": false, "strongest_bragg_peak_of_the_cations": 0.322, "barriers_ev": {"electrons": 0.719, "holes": 0.913}, "r2scan_gap_at_one_k_point_ev": 2.191, "largest_force_left_ev_angstrom": 0.118, "structure_from_learned_potential": {"lattice_angstrom": [[9.567, 5.524, 0.0], [-9.567, 5.524, 0.0], [0.0, 0.0, 46.177]], "sites_fractional": [["Ga", 0.0039, 0.5071, 0.6059], ["Ga", 0.1746, 0.8411, 0.6078], ["Ga", 0.0032, 0.0033, 0.6081], ["Ga", 0.169, 0.3378, 0.6077], ["Ga", 0.3347, 0.6736, 0.6067], ["Ga", 0.3379, 0.1699, 0.6094], ["Ga", 0.5006, 0.5027, 0.6089], ["Ga", 0.6678, 0.8365, 0.6068], ["Ga", 0.51, 0.0091, 0.6091], ["Ga", 0.6699, 0.3383, 0.6068], ["Ga", 0.836, 0.6705, 0.6086], ["Ga", 0.8376, 0.1729, 0.6068], ["N", 0.1709, 0.6738, 0.5925], ["N", 0.341, 0.0064, 0.5938], ["N", 0.1702, 0.1704, 0.595], ["N", 0.3372, 0.5055, 0.5941], ["N", 0.5027, 0.8392, 0.594], ["N", 0.5016, 0.3386, 0.594], ["N", 0.6662, 0.667, 0.5942], ["N", 0.8367, 0.0043, 0.5935], ["N", 0.6718, 0.174, 0.5931], ["N", 0.835, 0.505, 0.5936], ["N", 0.0046, 0.8366, 0.5943], ["N", 0.0045, 0.3395, 0.5935], ["Ga", 0.1676, 0.6682, 0.5509], ["Ga", 0.3346, 0.0009, 0.5519], ["Ga", 0.1675, 0.1669, 0.5521], ["Ga", 0.3344, 0.5008, 0.5517], ["Ga", 0.5003, 0.8345, 0.5516], ["Ga", 0.4997, 0.3339, 0.5518], ["Ga", 0.6663, 0.666, 0.5518], ["Ga", 0.834, 0.0005, 0.5515], ["Ga", 0.6667, 0.1672, 0.5513], ["Ga", 0.8332, 0.5008, 0.5514], ["Ga", 0.0008, 0.8335, 0.5519], ["Ga", 0.0007, 0.3341, 0.5513], ["N", 0.0, 0.5, 0.5375], ["N", 0.1667, 0.8333, 0.5375], ["N", 0.0, 0.0, 0.5375], ["N", 0.1667, 0.3333, 0.5375], ["N", 0.3333, 0.6667, 0.5375], ["N", 0.3333, 0.1667, 0.5375], ["N", 0.5, 0.5, 0.5375], ["N", 0.6667, 0.8333, 0.5375], ["N", 0.5, 0.0, 0.5375], ["N", 0.6667, 0.3333, 0.5375], ["N", 0.8333, 0.6667, 0.5375], ["N", 0.8333, 0.1667, 0.5375], ["Ga", 0.0, 0.5, 0.4951], ["Ga", 0.1667, 0.8333, 0.4951], ["Ga", 0.0, 0.0, 0.4951], ["Ga", 0.1667, 0.3333, 0.4951], ["Ga", 0.3333, 0.6667, 0.4951], ["Ga", 0.3333, 0.1667, 0.4951], ["Ga", 0.5, 0.5, 0.4951], ["Ga", 0.6667, 0.8333, 0.4951], ["Ga", 0.5, 0.0, 0.4951], ["Ga", 0.6667, 0.3333, 0.4951], ["Ga", 0.8333, 0.6667, 0.4951], ["Ga", 0.8333, 0.1667, 0.4951], ["N", 0.1667, 0.6667, 0.4813], ["N", 0.3333, 1.0, 0.4813], ["N", 0.1667, 0.1667, 0.4813], ["N", 0.3333, 0.5, 0.4813], ["N", 0.5, 0.8333, 0.4813], ["N", 0.5, 0.3333, 0.4813], ["N", 0.6667, 0.6667, 0.4813], ["N", 0.8333, 1.0, 0.4813], ["N", 0.6667, 0.1667, 0.4813], ["N", 0.8333, 0.5, 0.4813], ["N", 0.0, 0.8333, 0.4813], ["N", 1.0, 0.3333, 0.4813], ["Ga", 0.1667, 0.6667, 0.4389], ["Ga", 0.3333, 1.0, 0.4389], ["Ga", 0.1667, 0.1667, 0.4389], ["Ga", 0.3333, 0.5, 0.4389], ["Ga", 0.5, 0.8333, 0.4389], ["Ga", 0.5, 0.3333, 0.4389], ["Ga", 0.6667, 0.6667, 0.4389], ["Ga", 0.8333, 1.0, 0.4389], ["Ga", 0.6667, 0.1667, 0.4389], ["Ga", 0.8333, 0.5, 0.4389], ["Ga", 0.0, 0.8333, 0.4389], ["Ga", 1.0, 0.3333, 0.4389], ["N", 0.0, 0.5, 0.425], ["N", 0.1667, 0.8333, 0.425], ["N", 0.0, 0.0, 0.425], ["N", 0.1667, 0.3333, 0.425], ["N", 0.3333, 0.6667, 0.425], ["N", 0.3333, 0.1667, 0.425], ["N", 0.5, 0.5, 0.425], ["N", 0.6667, 0.8333, 0.425], ["N", 0.5, 0.0, 0.425], ["N", 0.6667, 0.3333, 0.425], ["N", 0.8333, 0.6667, 0.425], ["N", 0.8333, 0.1667, 0.425], ["Ga", 0.0, 0.5, 0.3826], ["Ga", 0.1667, 0.8333, 0.3826], ["Ga", 0.0, 0.0, 0.3826], ["Ga", 0.1667, 0.3333, 0.3826], ["Ga", 0.3333, 0.6667, 0.3826], ["Ga", 0.3333, 0.1667, 0.3826], ["Ga", 0.5, 0.5, 0.3826], ["Ga", 0.6667, 0.8333, 0.3826], ["Ga", 0.5, 0.0, 0.3826], ["Ga", 0.6667, 0.3333, 0.3826], ["Ga", 0.8333, 0.6667, 0.3826], ["Ga", 0.8333, 0.1667, 0.3826], ["N", 0.1667, 0.6667, 0.3688], ["N", 0.3333, 1.0, 0.3688], ["N", 0.1667, 0.1667, 0.3688], ["N", 0.3333, 0.5, 0.3688], ["N", 0.5, 0.8333, 0.3688], ["N", 0.5, 0.3333, 0.3688], ["N", 0.6667, 0.6667, 0.3688], ["N", 0.8333, 1.0, 0.3688], ["N", 0.6667, 0.1667, 0.3688], ["N", 0.8333, 0.5, 0.3688], ["N", 0.0, 0.8333, 0.3688], ["N", 1.0, 0.3333, 0.3688], ["H", 0.3333, 1.0, 0.3467], ["H", 0.1667, 0.1667, 0.3467], ["H", 0.3333, 0.5, 0.3467], ["H", 0.5, 0.8333, 0.3467], ["H", 0.6667, 0.6667, 0.3467], ["H", 0.6667, 0.1667, 0.3467], ["H", 0.8333, 0.5, 0.3467], ["H", 0.0, 0.8333, 0.3467], ["H", 1.0, 0.3333, 0.3467], ["Ga", 0.0006, 0.5011, 0.0003], ["Ga", 0.1694, 0.847, 0.9992], ["Ga", 0.9976, 0.9995, 0.0012], ["Ga", 0.1659, 0.3334, 0.0013], ["Ga", 0.3287, 0.6704, 0.0004], ["Ga", 0.3142, 0.1495, 0.9913], ["Ga", 0.4976, 0.5009, 0.0018], ["Ga", 0.6695, 0.8303, 0.9987], ["Ga", 0.5022, 0.0008, 0.0012], ["Ga", 0.6624, 0.3329, 0.0071], ["Ga", 0.8301, 0.6647, 0.0011], ["Ga", 0.8371, 0.169, 0.0002], ["N", 0.1613, 0.6728, 0.0136], ["N", 0.3413, 0.0059, 0.0143], ["N", 0.1671, 0.1661, 0.0131], ["N", 0.3303, 0.5041, 0.0146], ["N", 0.5031, 0.833, 0.0127], ["N", 0.4918, 0.3275, 0.0123], ["N", 0.6659, 0.6665, 0.0152], ["N", 0.828, 0.9996, 0.0144], ["N", 0.67, 0.1689, 0.0141], ["N", 0.8328, 0.4987, 0.0142], ["N", 0.995, 0.8311, 0.0142], ["N", 0.0002, 0.3352, 0.015], ["Ga", 0.1661, 0.6683, 0.0559], ["Ga", 0.3344, 0.0019, 0.0557], ["Ga", 0.1682, 0.1665, 0.0554], ["Ga", 0.3326, 0.5009, 0.0565], ["Ga", 0.501, 0.833, 0.0557], ["Ga", 0.4958, 0.3312, 0.0557], ["Ga", 0.6668, 0.6674, 0.0566], ["Ga", 0.8323, 0.9995, 0.0562], ["Ga", 0.6674, 0.1654, 0.057], ["Ga", 0.8349, 0.5013, 0.057], ["Ga", 0.9998, 0.8332, 0.0563], ["Ga", 0.0002, 0.3334, 0.0566], ["N", 0.0, 0.5, 0.0701], ["N", 0.1667, 0.8333, 0.0701], ["N", 0.0, 0.0, 0.0701], ["N", 0.1667, 0.3333, 0.0701], ["N", 0.3333, 0.6667, 0.0701], ["N", 0.3333, 0.1667, 0.0701], ["N", 0.5, 0.5, 0.0701], ["N", 0.6667, 0.8333, 0.0701], ["N", 0.5, 0.0, 0.0701], ["N", 0.6667, 0.3333, 0.0701], ["N", 0.8333, 0.6667, 0.0701], ["N", 0.8333, 0.1667, 0.0701], ["Ga", 0.0, 0.5, 0.1125], ["Ga", 0.1667, 0.8333, 0.1125], ["Ga", 0.0, 0.0, 0.1125], ["Ga", 0.1667, 0.3333, 0.1125], ["Ga", 0.3333, 0.6667, 0.1125], ["Ga", 0.3333, 0.1667, 0.1125], ["Ga", 0.5, 0.5, 0.1125], ["Ga", 0.6667, 0.8333, 0.1125], ["Ga", 0.5, 0.0, 0.1125], ["Ga", 0.6667, 0.3333, 0.1125], ["Ga", 0.8333, 0.6667, 0.1125], ["Ga", 0.8333, 0.1667, 0.1125], ["N", 0.1667, 0.6667, 0.1264], ["N", 0.3333, 1.0, 0.1264], ["N", 0.1667, 0.1667, 0.1264], ["N", 0.3333, 0.5, 0.1264], ["N", 0.5, 0.8333, 0.1264], ["N", 0.5, 0.3333, 0.1264], ["N", 0.6667, 0.6667, 0.1264], ["N", 0.8333, 1.0, 0.1264], ["N", 0.6667, 0.1667, 0.1264], ["N", 0.8333, 0.5, 0.1264], ["N", 0.0, 0.8333, 0.1264], ["N", 1.0, 0.3333, 0.1264], ["Ga", 0.1667, 0.6667, 0.1687], ["Ga", 0.3333, 1.0, 0.1687], ["Ga", 0.1667, 0.1667, 0.1687], ["Ga", 0.3333, 0.5, 0.1687], ["Ga", 0.5, 0.8333, 0.1687], ["Ga", 0.5, 0.3333, 0.1687], ["Ga", 0.6667, 0.6667, 0.1687], ["Ga", 0.8333, 1.0, 0.1687], ["Ga", 0.6667, 0.1667, 0.1687], ["Ga", 0.8333, 0.5, 0.1687], ["Ga", 0.0, 0.8333, 0.1687], ["Ga", 1.0, 0.3333, 0.1687], ["N", 0.0, 0.5, 0.1826], ["N", 0.1667, 0.8333, 0.1826], ["N", 0.0, 0.0, 0.1826], ["N", 0.1667, 0.3333, 0.1826], ["N", 0.3333, 0.6667, 0.1826], ["N", 0.3333, 0.1667, 0.1826], ["N", 0.5, 0.5, 0.1826], ["N", 0.6667, 0.8333, 0.1826], ["N", 0.5, 0.0, 0.1826], ["N", 0.6667, 0.3333, 0.1826], ["N", 0.8333, 0.6667, 0.1826], ["N", 0.8333, 0.1667, 0.1826], ["Ga", 0.0, 0.5, 0.225], ["Ga", 0.1667, 0.8333, 0.225], ["Ga", 0.0, 0.0, 0.225], ["Ga", 0.1667, 0.3333, 0.225], ["Ga", 0.3333, 0.6667, 0.225], ["Ga", 0.3333, 0.1667, 0.225], ["Ga", 0.5, 0.5, 0.225], ["Ga", 0.6667, 0.8333, 0.225], ["Ga", 0.5, 0.0, 0.225], ["Ga", 0.6667, 0.3333, 0.225], ["Ga", 0.8333, 0.6667, 0.225], ["Ga", 0.8333, 0.1667, 0.225], ["N", 0.1667, 0.6667, 0.2388], ["N", 0.3333, 1.0, 0.2388], ["N", 0.1667, 0.1667, 0.2388], ["N", 0.3333, 0.5, 0.2388], ["N", 0.5, 0.8333, 0.2388], ["N", 0.5, 0.3333, 0.2388], ["N", 0.6667, 0.6667, 0.2388], ["N", 0.8333, 1.0, 0.2388], ["N", 0.6667, 0.1667, 0.2388], ["N", 0.8333, 0.5, 0.2388], ["N", 0.0, 0.8333, 0.2388], ["N", 1.0, 0.3333, 0.2388], ["H", 0.3333, 1.0, 0.2609], ["H", 0.1667, 0.1667, 0.2609], ["H", 0.3333, 0.5, 0.2609], ["H", 0.5, 0.8333, 0.2609], ["H", 0.6667, 0.6667, 0.2609], ["H", 0.6667, 0.1667, 0.2609], ["H", 0.8333, 0.5, 0.2609], ["H", 0.0, 0.8333, 0.2609], ["H", 1.0, 0.3333, 0.2609], ["O", 0.934, 0.9874, 0.8664], ["O", 0.4813, 0.5611, 0.9111], ["O", 0.8505, 0.786, 0.8251], ["O", 0.8265, 0.6967, 0.6476], ["Ta", 0.0067, 0.3381, 0.9399], ["O", 0.8287, 0.772, 0.7048], ["O", 0.0268, 0.7106, 0.8107], ["O", 0.2904, 0.843, 0.6948], ["Ta", 0.2535, 0.7125, 0.9249], ["Ta", 0.1353, 0.6711, 0.6728], ["Ta", 0.621, 0.344, 0.8826], ["O", 0.9618, 0.8776, 0.9165], ["O", 0.5269, 0.8388, 0.7555], ["Ta", 0.3832, 0.7124, 0.782], ["Ta", 0.1525, 0.7252, 0.8416], ["O", 0.0545, 0.3471, 0.7421], ["N", 0.4858, 0.9428, 0.8022], ["O", 0.4962, 0.1663, 0.8532], ["O", 0.3136, 0.4129, 0.7067], ["O", 0.0415, 0.4829, 0.8432], ["O", 0.9872, 0.9864, 0.648], ["O", 0.4598, 0.7992, 0.914], ["O", 0.1919, 0.6615, 0.8792], ["O", 0.8101, 0.4563, 0.8053], ["Ta", 0.826, 0.6121, 0.7187], ["O", 0.8567, 0.1916, 0.96], ["O", 0.2245, 0.5283, 0.9188], ["O", 0.4938, 0.3822, 0.8591], ["O", 0.3081, 0.9005, 0.8463], ["O", 0.5343, 0.0287, 0.9614], ["O", 0.6948, 0.8156, 0.9577], ["O", 0.5094, 0.6941, 0.8077], ["Ta", 0.3931, 0.0247, 0.6707], ["O", 0.021, 0.5558, 0.6441], ["O", 0.4859, 0.1884, 0.6966], ["N", 0.173, 0.5403, 0.6942], ["O", 0.5913, 0.1877, 0.9065], ["N", 0.1696, 0.3509, 0.9604], ["O", 0.2058, 0.1183, 0.846], ["Ta", 0.4286, 0.8268, 0.72], ["O", 0.2629, 0.6818, 0.7455], ["Ta", 0.8636, 0.3101, 0.7462], ["Ta", 0.8524, 0.9623, 0.9306], ["N", 0.3712, 0.1732, 0.6495], ["O", 0.0903, 0.2852, 0.8557], ["O", 0.9571, 0.0113, 0.9636], ["O", 0.3377, 0.531, 0.7677], ["N", 0.1903, 0.9703, 0.967], ["O", 0.3709, 0.9628, 0.7459], ["O", 0.6655, 0.3614, 0.6471], ["O", 0.6618, 0.4762, 0.7024], ["O", 0.6736, 0.1862, 0.7597], ["O", 0.8728, 0.476, 0.7421], ["Ta", 0.829, 0.8499, 0.6666], ["O", 0.3539, 0.2523, 0.9542], ["O", 0.9949, 0.4761, 0.9605], ["O", 0.8042, 0.9932, 0.6905], ["Ta", 0.1551, 0.9277, 0.9277], ["O", 0.6752, 0.836, 0.6465], ["Ta", 0.3783, 0.2259, 0.8309], ["Ta", 0.16, 0.461, 0.8762], ["O", 0.7751, 0.4005, 0.8615], ["N", 0.4981, 0.5287, 0.962], ["O", 0.2119, 0.8567, 0.6478], ["O", 0.0925, 0.7288, 0.9293], ["O", 0.9896, 0.655, 0.6975], ["O", 0.7117, 0.0138, 0.9174], ["Ta", 0.5257, 0.0089, 0.8405], ["O", 0.8364, 0.1861, 0.6461], ["N", 0.5408, 0.03, 0.65], ["O", 0.5592, 0.9975, 0.7036], ["O", 0.643, 0.5432, 0.8101], ["O", 0.9894, 0.143, 0.9135], ["Ta", 0.8371, 0.6416, 0.799], ["O", 0.8279, 0.6719, 0.7596], ["O", 0.3042, 0.7151, 0.9629], ["O", 0.6445, 0.6727, 0.8588], ["Ta", 0.3326, 0.3926, 0.9379], ["O", 0.4732, 0.4803, 0.6525], ["Ta", 0.5442, 0.0107, 0.9228], ["O", 0.2428, 0.3367, 0.898], ["Ta", 0.4947, 0.5478, 0.8298], ["O", 0.812, 0.2399, 0.7077], ["O", 0.9107, 0.3011, 0.7892], ["O", 0.3546, 0.3704, 0.815], ["Ta", 0.8668, 0.3475, 0.8248], ["O", 0.7241, 0.7809, 0.9044], ["Ta", 0.108, 0.1528, 0.8803], ["Ta", 0.3118, 0.5117, 0.6701], ["O", 0.4422, 0.6868, 0.7014], ["O", 0.4188, 0.1661, 0.7953], ["Ta", 0.5177, 0.7075, 0.8841], ["O", 0.6691, 0.485, 0.9106], ["O", 0.0013, 0.7529, 0.866], ["O", 0.7954, 0.6315, 0.962], ["O", 0.7199, 0.1624, 0.8351], ["Ta", 0.6589, 0.6274, 0.9378], ["Ta", 0.4915, 0.0689, 0.7732], ["Ta", 0.2311, 0.4895, 0.7312], ["O", 0.1865, 0.3664, 0.6473], ["Ta", 0.5221, 0.3383, 0.6702], ["O", 0.212, 0.087, 0.9025], ["Ta", 0.7284, 0.0974, 0.6785], ["Ta", 0.8603, 0.7974, 0.866], ["N", 0.3695, 0.5722, 0.8608], ["O", 0.2499, 0.6861, 0.8113], ["O", 0.5573, 0.8899, 0.8634], ["O", 0.3328, 0.9247, 0.9163], ["O", 0.9887, 0.3748, 0.9001], ["O", 0.3169, 0.6624, 0.6471]]}, "structure_after_r2scan": {"lattice_angstrom": [[9.567, 5.524, 0.0], [-9.567, 5.524, 0.0], [0.0, 0.0, 46.177]], "sites_fractional": [["Ga", 0.0015, 0.5042, 0.6056], ["Ga", 0.172, 0.8376, 0.6077], ["Ga", 0.0001, 0.0001, 0.6081], ["Ga", 0.1675, 0.3351, 0.6075], ["Ga", 0.3322, 0.6699, 0.6065], ["Ga", 0.3353, 0.166, 0.6094], ["Ga", 0.499, 0.4995, 0.6086], ["Ga", 0.6657, 0.8332, 0.6062], ["Ga", 0.5069, 0.0056, 0.6087], ["Ga", 0.6677, 0.3357, 0.6066], ["Ga", 0.8338, 0.6681, 0.6081], ["Ga", 0.8348, 0.1692, 0.6067], ["N", 0.1687, 0.6709, 0.5925], ["N", 0.3384, 0.0029, 0.5937], ["N", 0.1679, 0.1673, 0.595], ["N", 0.3357, 0.5029, 0.5939], ["N", 0.5003, 0.8359, 0.5939], ["N", 0.4993, 0.3352, 0.594], ["N", 0.6643, 0.6641, 0.5938], ["N", 0.8345, 0.0015, 0.5934], ["N", 0.6696, 0.1713, 0.5931], ["N", 0.833, 0.5025, 0.5935], ["N", 0.003, 0.8346, 0.5942], ["N", 0.0023, 0.3364, 0.5937], ["Ga", 0.1673, 0.668, 0.5509], ["Ga", 0.3343, 0.0005, 0.5518], ["Ga", 0.1671, 0.1664, 0.5521], ["Ga", 0.3343, 0.5006, 0.5516], ["Ga", 0.4999, 0.8342, 0.5515], ["Ga", 0.4994, 0.3335, 0.5518], ["Ga", 0.666, 0.6656, 0.5516], ["Ga", 0.8339, 0.0003, 0.5514], ["Ga", 0.6665, 0.1669, 0.5513], ["Ga", 0.8329, 0.5006, 0.5513], ["Ga", 0.0007, 0.8334, 0.5519], ["Ga", 0.0004, 0.3336, 0.5514], ["N", 0.0, 0.5, 0.5375], ["N", 0.1667, 0.8333, 0.5375], ["N", 0.0, 0.0, 0.5375], ["N", 0.1667, 0.3333, 0.5375], ["N", 0.3333, 0.6667, 0.5375], ["N", 0.3333, 0.1667, 0.5375], ["N", 0.5, 0.5, 0.5375], ["N", 0.6667, 0.8333, 0.5375], ["N", 0.5, 0.0, 0.5375], ["N", 0.6667, 0.3333, 0.5375], ["N", 0.8333, 0.6667, 0.5375], ["N", 0.8333, 0.1667, 0.5375], ["Ga", 0.0, 0.5, 0.4951], ["Ga", 0.1667, 0.8333, 0.4951], ["Ga", 0.0, 0.0, 0.4951], ["Ga", 0.1667, 0.3333, 0.4951], ["Ga", 0.3333, 0.6667, 0.4951], ["Ga", 0.3333, 0.1667, 0.4951], ["Ga", 0.5, 0.5, 0.4951], ["Ga", 0.6667, 0.8333, 0.4951], ["Ga", 0.5, 0.0, 0.4951], ["Ga", 0.6667, 0.3333, 0.4951], ["Ga", 0.8333, 0.6667, 0.4951], ["Ga", 0.8333, 0.1667, 0.4951], ["N", 0.1667, 0.6667, 0.4813], ["N", 0.3333, 1.0, 0.4813], ["N", 0.1667, 0.1667, 0.4813], ["N", 0.3333, 0.5, 0.4813], ["N", 0.5, 0.8333, 0.4813], ["N", 0.5, 0.3333, 0.4813], ["N", 0.6667, 0.6667, 0.4813], ["N", 0.8333, 1.0, 0.4813], ["N", 0.6667, 0.1667, 0.4813], ["N", 0.8333, 0.5, 0.4813], ["N", 0.0, 0.8333, 0.4813], ["N", 1.0, 0.3333, 0.4813], ["Ga", 0.1667, 0.6667, 0.4389], ["Ga", 0.3333, 1.0, 0.4389], ["Ga", 0.1667, 0.1667, 0.4389], ["Ga", 0.3333, 0.5, 0.4389], ["Ga", 0.5, 0.8333, 0.4389], ["Ga", 0.5, 0.3333, 0.4389], ["Ga", 0.6667, 0.6667, 0.4389], ["Ga", 0.8333, 1.0, 0.4389], ["Ga", 0.6667, 0.1667, 0.4389], ["Ga", 0.8333, 0.5, 0.4389], ["Ga", 0.0, 0.8333, 0.4389], ["Ga", 1.0, 0.3333, 0.4389], ["N", 0.0, 0.5, 0.425], ["N", 0.1667, 0.8333, 0.425], ["N", 0.0, 0.0, 0.425], ["N", 0.1667, 0.3333, 0.425], ["N", 0.3333, 0.6667, 0.425], ["N", 0.3333, 0.1667, 0.425], ["N", 0.5, 0.5, 0.425], ["N", 0.6667, 0.8333, 0.425], ["N", 0.5, 0.0, 0.425], ["N", 0.6667, 0.3333, 0.425], ["N", 0.8333, 0.6667, 0.425], ["N", 0.8333, 0.1667, 0.425], ["Ga", 0.0, 0.5, 0.3826], ["Ga", 0.1667, 0.8333, 0.3826], ["Ga", 0.0, 0.0, 0.3826], ["Ga", 0.1667, 0.3333, 0.3826], ["Ga", 0.3333, 0.6667, 0.3826], ["Ga", 0.3333, 0.1667, 0.3826], ["Ga", 0.5, 0.5, 0.3826], ["Ga", 0.6667, 0.8333, 0.3826], ["Ga", 0.5, 0.0, 0.3826], ["Ga", 0.6667, 0.3333, 0.3826], ["Ga", 0.8333, 0.6667, 0.3826], ["Ga", 0.8333, 0.1667, 0.3826], ["N", 0.1667, 0.6667, 0.3688], ["N", 0.3333, 1.0, 0.3688], ["N", 0.1667, 0.1667, 0.3688], ["N", 0.3333, 0.5, 0.3688], ["N", 0.5, 0.8333, 0.3688], ["N", 0.5, 0.3333, 0.3688], ["N", 0.6667, 0.6667, 0.3688], ["N", 0.8333, 1.0, 0.3688], ["N", 0.6667, 0.1667, 0.3688], ["N", 0.8333, 0.5, 0.3688], ["N", 0.0, 0.8333, 0.3688], ["N", 1.0, 0.3333, 0.3688], ["H", 0.3333, 1.0, 0.3467], ["H", 0.1667, 0.1667, 0.3467], ["H", 0.3333, 0.5, 0.3467], ["H", 0.5, 0.8333, 0.3467], ["H", 0.6667, 0.6667, 0.3467], ["H", 0.6667, 0.1667, 0.3467], ["H", 0.8333, 0.5, 0.3467], ["H", 0.0, 0.8333, 0.3467], ["H", 1.0, 0.3333, 0.3467], ["Ga", 0.0013, 0.4983, 1.0], ["Ga", 0.1683, 0.8431, 0.9992], ["Ga", 0.9965, 0.9964, 0.0009], ["Ga", 0.1657, 0.3297, 0.0008], ["Ga", 0.3287, 0.6675, 0.0001], ["Ga", 0.3131, 0.1443, 0.9915], ["Ga", 0.4962, 0.4972, 0.0013], ["Ga", 0.6692, 0.8264, 0.9983], ["Ga", 0.502, 0.9976, 0.0015], ["Ga", 0.6622, 0.3307, 0.0067], ["Ga", 0.8286, 0.6598, 0.0008], ["Ga", 0.8356, 0.1665, 1.0], ["N", 0.1619, 0.6703, 0.0134], ["N", 0.3408, 0.0027, 0.0144], ["N", 0.1662, 0.1621, 0.0131], ["N", 0.3295, 0.501, 0.0143], ["N", 0.5029, 0.8294, 0.0127], ["N", 0.4916, 0.3249, 0.0124], ["N", 0.6649, 0.6628, 0.0149], ["N", 0.8271, 0.9969, 0.0141], ["N", 0.6692, 0.1665, 0.0141], ["N", 0.8337, 0.4958, 0.0142], ["N", 0.9933, 0.8277, 0.014], ["N", 0.0004, 0.3323, 0.0147], ["Ga", 0.1661, 0.668, 0.0558], ["Ga", 0.3344, 0.0017, 0.0558], ["Ga", 0.1679, 0.166, 0.0554], ["Ga", 0.3324, 0.5004, 0.0563], ["Ga", 0.501, 0.8323, 0.0556], ["Ga", 0.4959, 0.331, 0.0557], ["Ga", 0.6666, 0.6669, 0.0565], ["Ga", 0.8321, 0.9992, 0.056], ["Ga", 0.6673, 0.1653, 0.0569], ["Ga", 0.835, 0.501, 0.0569], ["Ga", 0.9993, 0.8327, 0.0561], ["Ga", 0.0004, 0.3332, 0.0564], ["N", 0.0, 0.5, 0.0701], ["N", 0.1667, 0.8333, 0.0701], ["N", 0.0, 0.0, 0.0701], ["N", 0.1667, 0.3333, 0.0701], ["N", 0.3333, 0.6667, 0.0701], ["N", 0.3333, 0.1667, 0.0701], ["N", 0.5, 0.5, 0.0701], ["N", 0.6667, 0.8333, 0.0701], ["N", 0.5, 0.0, 0.0701], ["N", 0.6667, 0.3333, 0.0701], ["N", 0.8333, 0.6667, 0.0701], ["N", 0.8333, 0.1667, 0.0701], ["Ga", 0.0, 0.5, 0.1125], ["Ga", 0.1667, 0.8333, 0.1125], ["Ga", 0.0, 0.0, 0.1125], ["Ga", 0.1667, 0.3333, 0.1125], ["Ga", 0.3333, 0.6667, 0.1125], ["Ga", 0.3333, 0.1667, 0.1125], ["Ga", 0.5, 0.5, 0.1125], ["Ga", 0.6667, 0.8333, 0.1125], ["Ga", 0.5, 0.0, 0.1125], ["Ga", 0.6667, 0.3333, 0.1125], ["Ga", 0.8333, 0.6667, 0.1125], ["Ga", 0.8333, 0.1667, 0.1125], ["N", 0.1667, 0.6667, 0.1264], ["N", 0.3333, 1.0, 0.1264], ["N", 0.1667, 0.1667, 0.1264], ["N", 0.3333, 0.5, 0.1264], ["N", 0.5, 0.8333, 0.1264], ["N", 0.5, 0.3333, 0.1264], ["N", 0.6667, 0.6667, 0.1264], ["N", 0.8333, 1.0, 0.1264], ["N", 0.6667, 0.1667, 0.1264], ["N", 0.8333, 0.5, 0.1264], ["N", 0.0, 0.8333, 0.1264], ["N", 1.0, 0.3333, 0.1264], ["Ga", 0.1667, 0.6667, 0.1687], ["Ga", 0.3333, 1.0, 0.1687], ["Ga", 0.1667, 0.1667, 0.1687], ["Ga", 0.3333, 0.5, 0.1687], ["Ga", 0.5, 0.8333, 0.1687], ["Ga", 0.5, 0.3333, 0.1687], ["Ga", 0.6667, 0.6667, 0.1687], ["Ga", 0.8333, 1.0, 0.1687], ["Ga", 0.6667, 0.1667, 0.1687], ["Ga", 0.8333, 0.5, 0.1687], ["Ga", 0.0, 0.8333, 0.1687], ["Ga", 1.0, 0.3333, 0.1687], ["N", 0.0, 0.5, 0.1826], ["N", 0.1667, 0.8333, 0.1826], ["N", 0.0, 0.0, 0.1826], ["N", 0.1667, 0.3333, 0.1826], ["N", 0.3333, 0.6667, 0.1826], ["N", 0.3333, 0.1667, 0.1826], ["N", 0.5, 0.5, 0.1826], ["N", 0.6667, 0.8333, 0.1826], ["N", 0.5, 0.0, 0.1826], ["N", 0.6667, 0.3333, 0.1826], ["N", 0.8333, 0.6667, 0.1826], ["N", 0.8333, 0.1667, 0.1826], ["Ga", 0.0, 0.5, 0.225], ["Ga", 0.1667, 0.8333, 0.225], ["Ga", 0.0, 0.0, 0.225], ["Ga", 0.1667, 0.3333, 0.225], ["Ga", 0.3333, 0.6667, 0.225], ["Ga", 0.3333, 0.1667, 0.225], ["Ga", 0.5, 0.5, 0.225], ["Ga", 0.6667, 0.8333, 0.225], ["Ga", 0.5, 0.0, 0.225], ["Ga", 0.6667, 0.3333, 0.225], ["Ga", 0.8333, 0.6667, 0.225], ["Ga", 0.8333, 0.1667, 0.225], ["N", 0.1667, 0.6667, 0.2388], ["N", 0.3333, 1.0, 0.2388], ["N", 0.1667, 0.1667, 0.2388], ["N", 0.3333, 0.5, 0.2388], ["N", 0.5, 0.8333, 0.2388], ["N", 0.5, 0.3333, 0.2388], ["N", 0.6667, 0.6667, 0.2388], ["N", 0.8333, 1.0, 0.2388], ["N", 0.6667, 0.1667, 0.2388], ["N", 0.8333, 0.5, 0.2388], ["N", 0.0, 0.8333, 0.2388], ["N", 1.0, 0.3333, 0.2388], ["H", 0.3333, 1.0, 0.2609], ["H", 0.1667, 0.1667, 0.2609], ["H", 0.3333, 0.5, 0.2609], ["H", 0.5, 0.8333, 0.2609], ["H", 0.6667, 0.6667, 0.2609], ["H", 0.6667, 0.1667, 0.2609], ["H", 0.8333, 0.5, 0.2609], ["H", 0.0, 0.8333, 0.2609], ["H", 1.0, 0.3333, 0.2609], ["O", 0.9266, 0.9665, 0.8663], ["O", 0.4766, 0.5442, 0.9101], ["O", 0.8449, 0.7688, 0.824], ["O", 0.8208, 0.6904, 0.6471], ["Ta", 0.005, 0.3323, 0.9399], ["O", 0.8238, 0.761, 0.7044], ["O", 0.0203, 0.6911, 0.81], ["O", 0.2845, 0.832, 0.6945], ["Ta", 0.2488, 0.6976, 0.9242], ["Ta", 0.1297, 0.6622, 0.6725], ["Ta", 0.6145, 0.3234, 0.8826], ["O", 0.96, 0.8632, 0.9177], ["O", 0.5206, 0.8228, 0.7538], ["Ta", 0.377, 0.6961, 0.7809], ["Ta", 0.1437, 0.703, 0.8407], ["O", 0.0398, 0.3216, 0.7402], ["N", 0.4801, 0.9157, 0.8015], ["O", 0.4867, 0.1444, 0.8549], ["O", 0.3106, 0.4053, 0.7062], ["O", 0.039, 0.4699, 0.8426], ["O", 0.9783, 0.9794, 0.648], ["O", 0.4544, 0.7834, 0.9126], ["O", 0.1873, 0.6457, 0.8789], ["O", 0.8045, 0.4383, 0.8054], ["Ta", 0.8202, 0.6014, 0.7184], ["O", 0.8515, 0.1923, 0.96], ["O", 0.2235, 0.5137, 0.9182], ["O", 0.4899, 0.3637, 0.8582], ["O", 0.2999, 0.8803, 0.845], ["O", 0.5332, 0.0152, 0.9618], ["O", 0.6946, 0.8017, 0.9576], ["O", 0.4986, 0.6665, 0.8055], ["Ta", 0.3877, 0.0168, 0.6713], ["O", 0.0149, 0.5465, 0.644], ["O", 0.4784, 0.181, 0.6966], ["N", 0.1714, 0.5322, 0.694], ["O", 0.5911, 0.171, 0.907], ["N", 0.166, 0.3381, 0.9597], ["O", 0.1959, 0.1002, 0.8459], ["Ta", 0.4232, 0.8095, 0.7182], ["O", 0.2597, 0.6638, 0.7439], ["Ta", 0.8519, 0.2928, 0.7456], ["Ta", 0.8503, 0.9462, 0.9304], ["N", 0.3646, 0.1642, 0.6497], ["O", 0.0764, 0.2662, 0.8555], ["O", 0.9549, 0.0075, 0.9632], ["O", 0.321, 0.5075, 0.767], ["N", 0.1899, 0.9624, 0.9669], ["O", 0.3585, 0.9391, 0.7467], ["O", 0.6587, 0.3528, 0.6468], ["O", 0.6555, 0.4672, 0.7021], ["O", 0.665, 0.1653, 0.759], ["O", 0.8624, 0.4595, 0.7417], ["Ta", 0.8213, 0.8417, 0.6665], ["O", 0.3525, 0.2416, 0.9539], ["O", 0.0036, 0.477, 0.96], ["O", 0.7925, 0.9802, 0.691], ["Ta", 0.1562, 0.9182, 0.9278], ["O", 0.6682, 0.8272, 0.6459], ["Ta", 0.3711, 0.2023, 0.8314], ["Ta", 0.1546, 0.4448, 0.8758], ["O", 0.7688, 0.3811, 0.8616], ["N", 0.4914, 0.5171, 0.9612], ["O", 0.2051, 0.8476, 0.6478], ["O", 0.0912, 0.7198, 0.9279], ["O", 0.9852, 0.6446, 0.6975], ["O", 0.7073, 0.9939, 0.9175], ["Ta", 0.5156, 0.987, 0.8397], ["O", 0.828, 0.1714, 0.646], ["N", 0.5328, 0.0211, 0.6497], ["O", 0.5466, 0.9881, 0.7031], ["O", 0.6371, 0.5241, 0.8091], ["O", 0.9817, 0.1276, 0.9125], ["Ta", 0.8302, 0.6236, 0.7982], ["O", 0.8225, 0.66, 0.7591], ["O", 0.3032, 0.703, 0.9621], ["O", 0.6374, 0.6551, 0.8576], ["Ta", 0.3286, 0.3793, 0.937], ["O", 0.4713, 0.4731, 0.6518], ["Ta", 0.5417, 0.9946, 0.9232], ["O", 0.2363, 0.3215, 0.8967], ["Ta", 0.4862, 0.5242, 0.8288], ["O", 0.8009, 0.2299, 0.7066], ["O", 0.9049, 0.2858, 0.7887], ["O", 0.3501, 0.3471, 0.814], ["Ta", 0.8613, 0.3286, 0.8243], ["O", 0.72, 0.7611, 0.9038], ["Ta", 0.0993, 0.1357, 0.8798], ["Ta", 0.3108, 0.508, 0.67], ["O", 0.4548, 0.6866, 0.6975], ["O", 0.4131, 0.1386, 0.7965], ["Ta", 0.5114, 0.689, 0.883], ["O", 0.6598, 0.4655, 0.9106], ["O", 0.9915, 0.7303, 0.865], ["O", 0.7885, 0.6141, 0.962], ["O", 0.7064, 0.1448, 0.8329], ["Ta", 0.6549, 0.6111, 0.9373], ["Ta", 0.4841, 0.0446, 0.7731], ["Ta", 0.217, 0.4669, 0.7312], ["O", 0.188, 0.3625, 0.6469], ["Ta", 0.5171, 0.3317, 0.6701], ["O", 0.2074, 0.0738, 0.9022], ["Ta", 0.7185, 0.0851, 0.6782], ["Ta", 0.8524, 0.7768, 0.8647], ["N", 0.3631, 0.5549, 0.8595], ["O", 0.2428, 0.6682, 0.8099], ["O", 0.5531, 0.8714, 0.8621], ["O", 0.3324, 0.9125, 0.9165], ["O", 0.9849, 0.3642, 0.9], ["O", 0.3102, 0.6554, 0.6469]]}, "definitions": "The barrier for holes is the channel's valence edge less the insulator's, and that for electrons is the insulator's conduction edge less the channel's. By our own rule, the glass's valence edge passes over one filled level for every 20 anions, which in oxides usually puts it 0.2 to 0.7 eV under the highest, and with nitrogen can put it further. Its conduction edge passes over up to as many empty levels that are spread over fewer than ten atoms.", "run_times": ["r²SCAN and HSE06 on the channel's crystal (4 atoms): 11 s on 16 vCPUs (Intel Xeon).", "melt, quench and vibrations of the glass with PET-MAD, 6 runs (98 atoms): 808 to 2,066 s each on 4 vCPUs (AMD EPYC, Intel Xeon).", "r²SCAN relaxation of the glass in the DFT code, 6 runs (98 atoms): 106 to 384 s each on 16 vCPUs (AMD EPYC).", "levels of the glass in the DFT code, once with HSE06 and twice with dielectric-dependent PBE0, 6 runs (98 atoms): 179 to 394 s each on 16 vCPUs (AMD EPYC).", "melt and quench of the insulator on the channel with PET-MAD, 10 runs (278 atoms): 746 to 6,553 s each on 16 vCPUs (AMD EPYC, Intel Xeon).", "r²SCAN relaxation of the stack in the DFT code, 10 runs (368 atoms): 417 to 1,246 s each on 16 vCPUs (AMD EPYC, Intel Xeon)."]}